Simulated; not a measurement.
{"formula": "LaNi2Cu", "space_group": "R3m", "property": "relaxed structure and formation energy", "method": {"name": "r²SCAN", "program": "dft", "known_error": "On alloys and other crystals with few anions or none in our tests, it missed measured formation enthalpies by 0.05 eV per atom and volumes by 1.5% on average. Its competing phases and elements may have used any of our builds. Put on one zero, their energies agreed within 0.13 meV per atom in nine of ten, but about one magnetic run in fifty ended in another state."}, "notes": ["A learned potential took the relaxation's first steps, and DFT finished it. No distortion of lower symmetry was looked for, except any that an order of spins or orbitals brings, so the crystal may be unstable against one.", "The hull is built from a list of measured and predicted phases of these elements, in the same method. Most of those were relaxed by a learned potential and then loosely by DFT, which in a few left the potential's cell as it was.", "In our tests the cohesive energies of 22 transition metals missed by 0.4 eV per atom on average, and a compound carries its elements' errors in proportion.", "The states at the Fermi level are averaged over about 0.1 eV.", "A label such as Ni1 counts that element's sites, in the structure's order.", "The formation energy is relative to double hcp La, ferromagnetic fcc Ni and fcc Cu."], "caution": "Some of these results are doubtful; see the notes after them.", "values": {"formation_energy_eV_per_atom": -0.187, "energy_above_hull_meV_per_atom": 55, "cohesive_energy_eV_per_atom": 4.47, "band_gap_eV": 0.0, "states_at_fermi_level_per_eV_per_atom": 0.7, "unenhanced_sommerfeld_coefficient_mJ_per_K2_per_mol_of_atoms": 1.66, "density_g_per_cm3": 7.58, "volume_Å3_per_atom": 17.51, "magnetic_order": "none", "dimensions_of_bonding": 3, "is_polar": true, "nearest_neighbours_Å": {"Ni–Ni": 2.39, "Ni–Cu": 2.42, "La–Ni": 2.77}, "neighbours": {"La": "10 Ni (1 at 2.77 and 9 at 3.12 to 3.44 Å) and 4 Cu (1 at 2.79 and 3 at 3.10 Å)", "Ni1": "3 Ni at 2.39 Å, 3 Cu at 2.50 Å and 4 La (1 at 2.77 and 3 at 3.12 Å)", "Ni2": "3 Ni at 2.39 Å, 3 Cu at 2.42 Å and 6 La (3 at 3.31 and 3 at 3.44 Å) [distorted icosahedron]", "Cu": "6 Ni (3 at 2.42 and 3 at 2.50 Å) and 4 La (1 at 2.79 and 3 at 3.10 Å)"}, "lowest_mixture_of_other_formulas": [{"formula": "La7Ni16", "space_group": "I-42m", "share_of_atoms": 0.523, "formation_energy_eV_per_atom": -0.278, "structure_is_from": "the Materials Project"}, {"formula": "LaNi2Cu3", "space_group": "P6/mmm", "share_of_atoms": 0.409, "formation_energy_eV_per_atom": -0.204, "structure_is_from": "the Materials Project"}, {"formula": "LaCu2", "space_group": "P6/mmm", "share_of_atoms": 0.068, "formation_energy_eV_per_atom": -0.195, "structure_is_from": "the Materials Project"}], "energy_above_that_mixture_meV_per_atom": 55}, "structure": {"cell": {"a": 4.11, "c": 14.366}, "sites": [["La", "3a", 0, 0, 0], ["Ni", "3a", 0, 0, 0.1926], ["Ni", "3a", 0, 0, 0.5064], ["Cu", "3a", 0, 0, 0.8054]], "relaxed_in": "r²SCAN", "before_relaxation": {"source": "a calculated one from the Alexandria database", "space_group": "R3m", "cell": {"a": 4.147, "c": 14.389}, "sites": [["La", "3a", 0, 0, 0], ["Ni", "3a", 0, 0, 0.1946], ["Ni", "3a", 0, 0, 0.5066], ["Cu", "3a", 0, 0, 0.8036]]}}, "notes_on_the_results": {"notes": ["Another structure of this formula, one from Alexandria in space group R-3m, lies 41 meV per atom below the crystal. That structure has a formation energy of −0.229 eV per atom and 15.5 Å³ per atom, and is listed with 12 atoms in its primitive cell. On its own mesh of k-points, that structure's gap is zero in r²SCAN.", "No lower state came from starting with parallel or opposed spins."]}, "run_times": {"relaxation_and_ground_state": ["The learned potential PET-OMat, first guess at the structure, which DFT may not use (4 atoms): 8 s on 4 vCPUs (AMD EPYC).", "r²SCAN single point, 10 runs: from 10 s (4 atoms, 700 k-points, light settings) to 56 s (8 atoms, 392 k-points, spin-polarised, light settings) on 4 vCPUs (Intel Xeon), summing to 4.1 min.", "r²SCAN single point, 2 runs (8 atoms, spin-polarised, light settings): 12 s (350 k-points) and 51 s (392 k-points) on 16 vCPUs.", "r²SCAN relaxation (4 atoms, 675 k-points, 6 steps): 24 s on 4 vCPUs (Intel Xeon).", "r²SCAN relaxation (4 atoms, 3,584 k-points, 5 steps): 37 s on 16 vCPUs (Intel Xeon).", "r²SCAN single point with band energies (4 atoms, 675 k-points, bands at 366 k-points): 27 s on 4 vCPUs (Intel Xeon).", "Together these used 47 vCPU-minutes."]}}